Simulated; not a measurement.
{"formula": "InGa2N3", "space_group": "Cmc2_1", "property": "quasiparticle band gap", "method": {"name": "G₀W₀ from r²SCAN, without phonons or spin–orbit coupling, but for the values that name the coupling", "program": "dft", "known_error": "In our tests on 16 semiconductors with heavy atoms, none an oxide, G₀W₀ from r²SCAN missed the measured band gap by 0.2 eV on average without spin–orbit coupling, and by 0.13 with it."}, "notes": ["For the gap with spin–orbit coupling, each band edge is moved as the coupling moves it in r²SCAN.", "The DFT code gives the quasiparticle levels, and our own scripts extrapolate them in plane waves and k-points and interpolate them onto a denser mesh of k-points."], "values": {"band_gap_eV": 2.28, "gap_type": "direct", "valence_top_at": "Γ", "conduction_bottom_at": "Γ", "least_direct_gap_eV": 2.28, "numerical_error_eV": 0.06, "quasiparticle_weight_at_valence_top": 0.77, "quasiparticle_weight_at_conduction_bottom": 0.81, "gap_between_the_same_states_in_r²SCAN_eV": 1.39, "gap_between_the_same_states_with_bare_exchange_eV": 8.3, "band_gap_with_spin_orbit_eV": 2.28, "least_direct_gap_with_spin_orbit_eV": 2.28}, "structure": {"cell": {"a": 9.919, "b": 5.72, "c": 5.335}, "sites": [["In", "4a", 0, 0.1751, 0], ["Ga", "8b", 0.1705, 0.3366, 0.4968], ["N", "4a", 0, 0.1926, 0.5935], ["N", "8b", 0.1804, 0.3467, 0.1304]], "relaxed_in": "r²SCAN", "starting_structure": "a calculated one from the Materials Project"}, "ground_state": {"method": "r²SCAN", "program": "dft", "energy_above_hull_meV_per_atom": 12, "band_gap_eV": 1.39, "magnetic_order": "none"}, "notes_on_the_results": {"notes": ["On 90 k-points, with the screening and the empty bands cut off at 100 eV, G₀W₀'s gap is an unconverged 2.06 eV. Extrapolating the mesh, from 48 and 90 points, changes that by +0.03 eV. Extrapolating the basis, by runs with harder PAW files and cutoffs of up to 260 eV on a coarser mesh, and by a remainder that is fitted to higher cutoffs in small cells, changes it by +0.19 eV. The numerical error is about ±0.06 eV, mostly from the basis.", "Spin–orbit coupling changes r²SCAN's gap by under 0.02 eV."]}, "run_times": {"this_property": ["G₀W₀@r²SCAN quasiparticle energies with their ground state, 4 runs (12 atoms): from 9 s (6 k-points, 398 bands, 100 eV screening cutoff) to 44 s (48 k-points, 398 bands, 100 eV screening cutoff) on 4 vCPUs (AMD EPYC), summing to 1.9 min.", "G₀W₀@r²SCAN quasiparticle energies with their ground state, 2 runs (12 atoms): 36 s (90 k-points, 398 bands, 100 eV screening cutoff) and 43 s (6 k-points, 1,519 bands, 260 eV screening cutoff) on 16 vCPUs (AMD EPYC).", "r²SCAN single point with band energies (12 atoms, 72 k-points, bands at 29 k-points): 8 s on 4 vCPUs (AMD EPYC).", "r²SCAN+SOC single point with band energies (12 atoms, 72 k-points, with a search for the band edges over many further k-points): 12 s on 16 vCPUs (AMD EPYC).", "Together these used 32 vCPU-minutes."]}}